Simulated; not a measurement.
{"subject": "Segregation of Al in place of Co to the coincidence interface of Si-terminated CoSi2(111) with Si-terminated 3C-SiC(111)", "series": ["Guests in place of Co at the coincidence interface of Si-terminated CoSi2(111) with Si-terminated 3C-SiC(111), in which the guest changes", "Al in place of Co at the interfaces of CoSi2 (fluorite), in which the other material or the faces that meet changes"], "method": "Plane-wave PAW r²SCAN, at a cutoff of 510 eV, with no spin–orbit coupling, zero-point energy or entropy. The periodic cell has 212 sites and one guest for every 1.10 nm² of the interface, 11.3 Å from its images. Its size is fixed, and its second interface, whose atoms are held, is 12.5 Å away across the CoSi2. The learned potential PET-MAD proposed forms at the interface from 30 starts. r²SCAN relaxed 3 of those forms, mostly the likeliest to be lowest. The perfect crystal, in a cell of 96 sites, was searched likewise. Throughout, the perfect crystal included, the guest replaces one Co atom. It may prefer another sort of site, which isn't compared here. A guest beside a vacancy wasn't tried, and a large one may lie lower there. Nor was it tried on the sites of the SiC or inside that, where it may lie lower. Relaxations ran to 0.015 eV/Å, looser than the program's default, on 4 k-points with a Gaussian smearing of 0.25 eV. Each energy is a single point on 25 k-points, at a smearing of 0.15 eV, with a search for lower electronic states, extrapolated to no smearing. In those the program solves a few k-points and interpolates to the rest, which isn't its default, and the search's trials take a coarser mesh. The other cells' meshes are about as dense. The other methods are such single points on r²SCAN's lowest structures, scaled to their own volume of CoSi2: PBEsol (390 eV, lengths × 0.9993) and RPBE (390 eV, lengths × 1.0144). Neighbours are an element's atoms up to 1.25 times as far as its nearest. A segregation energy is a form's energy less that of the guest's lowest form in the perfect crystal, so a negative one means that the interface binds it. Whether the guest would dissolve or precipitate isn't tested.", "known_errors": "In our tests on 6 cases at interfaces, twice the area moved the lowest segregation energy by 0.04 eV on average (8% of the mean size, and at most 0.11 eV), and the change in the work of separation by 0.07 eV on average (8% of the mean size, and at most 0.18 eV). Harder searches on other potentials found a form over 0.05 eV lower, in the bulk or at the interface, in none of 20 random cases, and on the faces in 4 of 20. None of those tests had a compound wire or SiO2. ", "lab_check": "Too few measurements could be compared to pass or fail our segregation energies at interfaces. Against the only one, a loosely measured enthalpy at Al's interface with Al₂O₃, r²SCAN bound the guest too weakly, by 57% of the measured size.", "clean_interface": {"method": "r²SCAN", "surface_cells_of_wire_and_partner": [9, 13], "angle_between_their_shortest_lattice_vectors_deg": 13.9, "wire_strain_percent": 0, "partner_principal_strains_percent": [1.5, 1.5], "wire_thickness_A": 12.5, "partner_thickness_A": 10.2, "wire_atoms_in_a_full_layer": 27, "wire_atoms_added_at_the_interface": 0, "wires_outer_layers": [{"atoms": 27, "spacing_from_the_partners_first_layer_A": 2.81}], "pairs_across_the_interface": {"Co-C": {"shortest_A": 3.48}, "Co-Si": {"shortest_A": 2.53, "within_2.84_A": {"pairs_per_nm2": 5.4, "mean_A": 2.58}}, "Si-C": {"shortest_A": 2.94}, "Si-Si": {"shortest_A": 2.36, "within_2.66_A": {"pairs_per_nm2": 8.2, "mean_A": 2.46}}}, "a_layer_of_the_wire": "It has 3 planes, over which its values are means. The outermost plane is 2.18 Å from the partner's first layer.", "work_of_separation_J_m2": 2.98, "work_of_parting_one_layer_within_the_wire_J_m2": 3.09, "found_by": "learned potentials' searches over translations and the number of the wire's formula units, with the lowest forms relaxed in r²SCAN. The orientation and termination were chosen, and the interface was kept sharp."}, "in_the_perfect_crystal": [{"form": "in place of Co", "r²SCAN": {"site_without_the_guest": {"neighbours": "8 Si at a mean 2.30 Å", "Voronoi_volume_A3": 10.6}, "guest_to_neighbours_A": {"Si": [2.48, 2.48, 2.48, 2.48, 2.48, 2.48, 2.48, 2.48]}, "guest_Voronoi_volume_A3": 13.2, "largest_move_of_the_host_A": 0.18, "guest_Bader_charge_e": 1.88}}], "at_the_interface": [{"form": "in place of Co, 1.2 Å from the plane", "such_places_per_nm2": 2.72, "r²SCAN": {"site_without_the_guest": {"neighbours": "7 Si at a mean 2.26 Å", "Voronoi_volume_A3": 11.5}, "guest_off_that_site_A": 0.78, "guest_to_neighbours_A": {"Si": [2.47, 2.49, 2.49, 2.49, 2.52, 2.69, 2.84, 2.84], "C": [3.21, 3.76, 4.01], "Co": [3.25, 3.62, 3.69, 3.97, 4.04, 4.04]}, "guest_Voronoi_volume_A3": 15.1, "largest_move_of_the_host_A": 0.93, "guest_Bader_charge_e": 1.9, "segregation_energy_eV": -0.85}}, {"form": "in place of Co, 1.4 Å from the plane (the roomiest site)", "such_places_per_nm2": 2.72, "r²SCAN": {"site_without_the_guest": {"neighbours": "8 Si at a mean 2.37 Å", "Voronoi_volume_A3": 11.7}, "guest_off_that_site_A": 0.39, "guest_to_neighbours_A": {"Si": [2.38, 2.39, 2.41, 2.51, 2.63, 2.65, 2.82, 2.83]}, "guest_Voronoi_volume_A3": 14.3, "largest_move_of_the_host_A": 0.39, "guest_Bader_charge_e": 1.87, "segregation_energy_eV": -0.5}}, {"form": "in place of Co, 1.5 Å from the plane (the tightest site)", "such_places_per_nm2": 2.72, "r²SCAN": {"site_without_the_guest": {"neighbours": "8 Si at a mean 2.33 Å", "Voronoi_volume_A3": 11.2}, "guest_off_that_site_A": 0.34, "guest_to_neighbours_A": {"Si": [2.42, 2.47, 2.49, 2.5, 2.5, 2.59, 2.71, 2.78], "C": [3.27, 3.74, 3.85]}, "guest_Voronoi_volume_A3": 14.7, "largest_move_of_the_host_A": 0.69, "guest_Bader_charge_e": 1.9, "segregation_energy_eV": -0.03}}], "lowest_form": {"segregation_energy_eV": {"r²SCAN": -0.85, "PBEsol": -0.95, "RPBE": -0.87}, "agreement": "The methods agree on the sign. In r²SCAN, PBEsol and RPBE the interface binds the guest. They span 0.10 eV, or 11% of the largest."}, "cohesion": {"method": "The cell is parted between its two materials by 13 Å of vacuum, with a dipole correction, and relaxed. The change in the work of separation is the guest's energy on the faces less that in its lowest form at the interface (Rice and Wang's measure), so a positive one strengthens it and a negative one embrittles it. This is ideal brittle parting, with no plasticity, and it matters only as far as the guest gathers there. r²SCAN relaxed 3 of the potential's forms on the faces. The two materials stay joined at the cell's second interface.", "lab_check": "This sort missed its lab check, of the sign of a guest's effect on adhesion. With the guest in the lowest form that counted on either face, r²SCAN (in some cases r²SCAN+rVV10) had the right sign in 12 of 13 cases where it lowers a measured adhesion, and in 6 of 11 where it raises one (3 of 11 before we found values on oxides' faces unsound, and stopped counting them). With the guest kept on the wire's face those were 9 of 13 and 9 of 11. Most of the measurements are loose, and a bare face can be far more reactive than a real one.", "doubts": ["Some of these results are doubtful; see the notes after them."], "with_the_guest_on_the_face_of_the_wire": {"form": "in place of Co, in the outermost plane of the face of CoSi2", "r²SCAN": {"site_without_the_guest": {"neighbours": "7 Si at a mean 2.29 Å"}, "guest_off_that_site_A": 0.67, "guest_to_neighbours_A": {"Si": [2.45, 2.45, 2.46, 2.66, 2.66, 2.67, 2.95]}, "largest_move_of_the_host_A": 0.32, "guest_Bader_charge_e": 1.64, "change_in_work_function_eV": -0.23, "segregation_energy_eV": -1.95}, "change_in_work_of_separation_eV_per_guest": {"r²SCAN": -1.11, "PBEsol": -0.97, "RPBE": -0.83}, "at_this_coverage": {"r²SCAN": {"J_m2": -0.16, "percent_of_the_clean_work": -5.4}}, "agreement": "The methods agree on the sign. In r²SCAN, PBEsol and RPBE it lowers the work of this parting, which isn't the easiest. They span 0.28 eV, or 25% of the largest."}, "with_the_guest_on_the_face_of_the_other_material": {"form": "1.7 Å beyond the outermost plane of the face of SiC, with one Co site left empty on the other face", "r²SCAN": {"site_without_the_guest": {"neighbours": "7 Si at a mean 2.29 Å"}, "guest_to_neighbours_A": {"C": [2.38], "Si": [2.44, 2.45, 2.45]}, "largest_move_of_the_host_A": 0.18, "guest_Bader_charge_e": 1.33, "change_in_work_function_eV": -0.32, "segregation_energy_eV": -2.16}, "change_in_work_of_separation_eV_per_guest": {"r²SCAN": -1.31, "PBEsol": -1.47, "RPBE": -1.27}, "at_this_coverage": {"r²SCAN": {"J_m2": -0.19, "percent_of_the_clean_work": -6.4}}, "agreement": "The methods agree on the sign. In r²SCAN, PBEsol and RPBE it lowers the work of separation of the interface. They span 0.20 eV, or 14% of the largest."}, "notes_on_the_results": {"doubts": ["In r²SCAN, PBEsol and RPBE, on the faces, the cell without the guest is magnetic, and the guest can change its moments."]}}, "structure": {"about": "The lowest form at the interface, relaxed in r²SCAN, in Å, from the guest outwards. The interface is normal to z.", "cell": [[11.276, 0.0, 0.0], [-5.638, 9.765, 0.0], [0.0, 0.0, 22.622]], "atoms": "Al 0.00 0.00 0.00; Si 0.25 -2.08 -1.29; Si -1.51 1.50 -1.28; Si 2.35 -0.81 0.16; Si 0.34 2.47 0.14; Si -2.05 -1.35 0.55; Si -0.31 -1.03 2.46; Si 2.21 1.30 -1.22; Si 0.33 0.19 -2.81; Si 0.57 1.93 2.43; C 1.03 0.18 3.04; Co -3.21 0.27 -0.40; Co -1.59 -3.21 -0.46; Si -2.53 1.17 2.40; Co 2.11 -3.02 -0.27; Si 2.76 -0.37 2.43; C -2.02 -0.52 3.13; Co -1.52 3.66 -0.27; C -1.18 2.39 2.99; Co 0.35 -1.95 -3.52; Co -1.48 1.35 -3.51; Si -3.28 2.40 0.20; C 0.19 -2.80 2.95; Co 2.18 3.46 -0.63; Si -3.46 -1.96 -1.28; Co 4.14 0.27 -0.61; Si 0.27 -4.21 0.16; Co 2.20 1.29 -3.48; Si -3.37 0.24 -2.74; Si -1.55 -3.05 -2.77; Si 1.94 -3.32 2.19; Si -3.24 -1.83 2.51; Si 2.23 -3.01 -2.71; Si 4.05 -1.90 -1.27; Si -1.53 -0.86 -4.33; Si -1.52 3.56 -2.72; Si 4.09 2.43 0.10; C 1.91 3.16 3.00; Si -1.11 -4.05 2.34; Si 0.30 4.70 -1.23; C 3.26 -2.13 2.94; Si -1.58 4.10 2.22; Si 2.23 -0.85 -4.33; Si 0.37 2.45 -4.32; Si 4.14 0.26 -2.83; Si 2.23 3.50 -2.84; Si 1.02 0.16 4.93; Si 3.64 2.63 2.40; C 4.06 0.87 3.01; Co -3.41 -1.92 -3.52; Si -5.24 -0.64 0.17; Si -2.02 -0.56 4.97; C -4.26 1.65 2.98; C -2.82 -3.59 3.05; Si -5.19 1.33 -1.24; Si -1.16 2.41 4.89; Si 0.18 -2.84 4.86; C -0.71 0.68 5.54; Si 4.04 -3.97 0.14; Co 4.11 -1.91 -3.54; Co 0.35 4.62 -3.49; Si -3.41 4.60 -1.23; C 1.47 -1.60 5.49; Si 0.35 -4.11 -4.29; Si -3.38 2.42 -4.28; Si -5.49 0.32 2.40; Si 0.41 -1.89 -5.78; Si -1.47 1.27 -5.81; Si 1.90 3.16 4.90; Si 5.03 -2.67 2.27; C 2.33 1.40 5.51; C -1.55 -2.33 5.50; Si 3.21 -2.13 4.85; Co -5.17 3.43 -0.27; Si -4.68 3.41 2.22; Si 2.24 1.32 -5.78; C -3.33 4.65 2.86; Si 4.10 2.39 -4.30; Si 4.06 0.88 4.90; Co -5.25 1.34 -3.50; Co 5.88 -2.86 -0.28; C 0.16 3.65 5.50; Si -4.21 1.66 4.87; C -3.78 -0.09 5.50; Co -3.39 4.60 -3.49; Si -2.85 -3.61 4.92; C -2.91 2.91 5.47; Si -5.25 3.50 -2.71; Co -1.43 -0.91 -6.67; Si -3.37 -1.90 -5.83; Co 0.42 2.40 -6.64; Co 2.30 -0.79 -6.65; C 6.27 -1.40 3.03; C 4.49 -0.88 5.50; C 0.60 -4.60 5.46; Si 5.97 -2.97 -2.72; Si 4.12 -4.07 -4.31; Si 0.40 4.57 -5.77; Si 4.21 -1.85 -5.83; Si -3.32 4.65 4.78; Si 6.02 -0.82 -4.33; Si 0.39 0.26 -7.47; Si -0.74 0.68 7.42; C 5.39 -4.41 2.94; C 3.63 -3.88 5.45; Si 1.44 -1.61 7.39; Co 0.36 -4.05 -6.60; Co -3.41 2.40 -6.60; Si 2.32 1.40 7.39; Si -1.56 -2.34 7.38; Si -5.31 1.36 -5.76; Si 2.30 -2.99 -7.07; Si -1.50 3.46 -7.08; C -6.37 3.93 2.97; Si 6.23 -1.38 4.91; Si -3.38 4.59 -5.75; C -0.30 -1.06 8.03; Si -3.21 0.25 -7.44; Co 4.06 2.42 -6.61; Si -1.58 -3.10 -7.44; Si 0.16 3.66 7.40; C 0.59 1.92 8.01; Si -3.79 -0.10 7.38; C -5.93 2.15 5.50; Si -2.91 2.90 7.37; C -2.50 1.15 7.99; Si 5.37 -4.39 4.84; C 2.73 -0.36 8.00; Co -5.18 -0.71 -6.67; Si -7.13 4.45 -1.27; Si 4.18 0.28 -7.47; Si 2.26 3.56 -7.46; Si 4.47 -0.90 7.39; Si 0.60 -4.60 7.36; Si 7.70 -4.18 0.15; C -3.32 -1.86 7.91; Co 4.19 -4.09 -6.62; C 1.89 -3.37 8.00; Si -6.35 3.91 4.87; Si 7.17 -4.84 2.39; C -1.12 -4.08 7.99; Si 3.62 -3.89 7.36; Si -1.33 -1.09 -8.92; C -1.60 4.14 8.00; C 3.63 2.63 8.00; C 6.67 -3.14 5.49; Co -7.15 4.55 -3.55; Si 2.29 -0.68 -8.90; Si 0.52 2.44 -8.90; Si -5.33 3.52 -7.08; Si -3.08 2.38 -8.88; Si -5.92 2.13 7.40; C -5.53 0.35 8.02; C 4.93 -2.66 7.98; Si 0.22 -4.21 -8.88; C -4.63 3.41 8.00; Si 7.86 -4.08 -4.33; Co 0.39 0.21 -9.88; Co 2.06 -2.99 -9.22; Si 5.99 -2.84 -7.44; Si -0.34 -1.02 9.94; Co -1.36 3.78 -9.22; Si 0.56 1.91 9.88; Si 4.11 2.41 -8.90; Co -2.78 0.26 -9.84; Si -5.00 -0.52 -8.92; Si 2.73 -0.38 9.88; Si -2.57 1.11 9.89; Si -7.23 4.62 -5.83; Si 6.66 -3.14 7.37; Si -3.33 -1.87 9.76; Si 4.14 -3.77 -8.88; Co -1.77 -3.42 -9.84; Si 0.28 -2.27 -10.34; C 1.02 0.21 10.57; Si 1.91 -3.35 9.90; Si -1.26 1.88 -10.39; C -8.07 4.40 5.51; Si -1.14 -4.02 9.89; C -2.16 -0.60 10.50; C -1.21 2.33 10.43; Co 2.24 3.64 -9.88; Co 4.28 0.32 -9.88; C 0.19 -2.75 10.46; Si -1.60 4.10 9.90; Si 2.31 1.39 -10.51; Si 3.63 2.63 9.88; Co 7.79 -4.06 -6.67; Co -5.06 3.36 -9.22; Si -3.33 -1.87 -10.40; C 3.25 -2.13 10.43; C 1.93 3.09 10.57; Si 1.55 4.88 9.94; Si 3.66 -1.94 -10.39; C 3.97 0.86 10.57; Si 4.98 -2.69 9.89; Si -5.57 0.30 9.94; C -2.82 -3.52 10.50; C -4.33 1.63 10.46; Si -4.67 3.41 9.90; Si -4.79 1.46 -10.34; Si -3.33 4.64 -10.16; Co 5.82 -2.45 -9.84; C 7.13 -4.87 8.02; Si -8.06 4.40 7.40; C -3.33 4.64 10.54; C 6.26 -1.48 10.50; Si 7.61 -3.99 -8.92; C 5.42 -4.48 10.46; Si 5.79 -4.79 -10.34; C -6.40 3.96 10.43; Si -6.77 4.23 -10.39"}, "run_times": ["relaxations with the learned potential PET-MAD, which propose the guest's sites, 3 runs (96 to 212 atoms): 104 to 716 s each on 16 vCPUs (AMD EPYC).", "r²SCAN relaxation, 9 runs (96 to 212 atoms): 70 to 3,084 s each on 8 vCPUs (AMD EPYC, AMD EPYC 9755, Intel Xeon).", "r²SCAN single point, with a search for lower electronic states, in the DFT code, 2 runs (96 atoms): 477 to 515 s each on 8 vCPUs (AMD EPYC).", "PBEsol stresses of the perfect crystal, for its lattice, in the DFT code (3 atoms): 6 s on 16 vCPUs (AMD EPYC).", "PBEsol single point, with a search for lower electronic states, in the DFT code, 2 runs (96 atoms): 176 to 235 s each on 8 vCPUs (AMD EPYC).", "RPBE stresses of the perfect crystal, for its lattice, in the DFT code (3 atoms): 6 s on 16 vCPUs (AMD EPYC).", "RPBE single point, with a search for lower electronic states, in the DFT code, 2 runs (96 atoms): 163 to 281 s each on 8 vCPUs (AMD EPYC).", "r²SCAN single point, with a search for lower electronic states, in the DFT code (212 atoms): 862 s on 16 vCPUs (AMD EPYC).", "r²SCAN single point, with a search for lower electronic states, in the DFT code, 7 runs (212 atoms): 36 to 82 s each on one H100.", "PBEsol single point, with a search for lower electronic states, in the DFT code, 3 runs (212 atoms): 34 to 54 s each on one H100.", "PBEsol single point, with a search for lower electronic states, in the DFT code (212 atoms): 337 s on 16 vCPUs (AMD EPYC).", "RPBE single point, with a search for lower electronic states, in the DFT code, 3 runs (212 atoms): 36 to 44 s each on one H100.", "RPBE single point, with a search for lower electronic states, in the DFT code (212 atoms): 403 s on 16 vCPUs (AMD EPYC).", "r²SCAN relaxation (212 atoms): 798 s on 16 vCPUs (AMD EPYC).", "r²SCAN relaxation, 6 runs (212 atoms): 20 to 44 s each on one H100.", "r²SCAN single point, with a search for lower electronic states, in the DFT code, 2 runs (212 atoms): 37 to 103 s each on one H200.", "r²SCAN relaxation (212 atoms): 20 s on one H200.", "PBEsol single point, with a search for lower electronic states, in the DFT code (212 atoms): 22 s on one H200.", "RPBE single point, with a search for lower electronic states, in the DFT code (212 atoms): 21 s on one H200."]}